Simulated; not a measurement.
{"formula": "Bi4(Te2O10)(IO3)2Cl2", "space_group": "Cc", "property": "orbital make-up of the electronic states", "method": {"name": "r²SCAN, with Löwdin's projections of the states", "program": "our DFT code", "known_error": "In our tests on 61 crystals, our DFT code and VASP agreed within 0.05 eV on a centre and 1 point on a share nine times in ten, but another choice of orbitals often changes a share by 10 to 60% of itself, and typically moves a centre by 0.1 eV, or by 0.3 for an early metal's d and 0.7 for a metal's p."}, "notes": ["Our DFT code projects the states on free atoms' orbitals, made orthogonal by Löwdin's method, and our own script averages over energy, so counts and shares are approximate.", "A shell's centre is the mean energy of the middle 80% of its filled states, over all its element's atoms, and its marks are the means around their 10% and 90% points. Its count includes its share of the bonds, so a formally empty shell has one too.", "What a shell has below the lowest energy that is counted, as in the 2s bands of N, O and F, is left out, so its count can be short.", "Energies are from the valence-band top, and states are counted down to −12 eV, or −17 for Bi 6s and Te 5s. A shell may have gaps between its marks, so its centre is a mean and needn't be a level. Weight in a distant band can pull a mark far out, and the centre too.", "The shares of the highest filled and the lowest empty state are means over any states that are degenerate with them. Those within 0.3 eV can differ, since a flatter band nearby can outweigh that state.", "The rest of the states lies in shells that aren't named, such as most elements' outer s, or in no orbital, as between the atoms.", "These states are calculated without spin–orbit coupling, which would split Bi 6p, I 5p and Te 5p.", "The remaining notes are on the crystal's structure and ground state.", "With spin–orbit coupling a gap in r²SCAN is usually too narrow, so it needn't be nearer the real one than the gap without."], "caution": "The crystal's structure or ground state is in some doubt; see the notes after the results.", "values": {"filled_shells": {"Bi 6s": {"electrons_per_atom": 1.8, "centre_eV": -7.87, "lower_mark_eV": -10.4, "upper_mark_eV": -0.7}, "Bi 6p": {"electrons_per_atom": 1.2, "centre_eV": -3.62, "lower_mark_eV": -6.1, "upper_mark_eV": -1.6}, "Te 5s": {"electrons_per_atom": 0.7, "centre_eV": -9.66, "lower_mark_eV": -10.7, "upper_mark_eV": -7.2}, "Te 5p": {"electrons_per_atom": 1.2, "centre_eV": -5.45, "lower_mark_eV": -6.7, "upper_mark_eV": -3.6}, "I 5p": {"electrons_per_atom": 2.3, "centre_eV": -5.01, "lower_mark_eV": -7.1, "upper_mark_eV": -2.1}, "Cl 3p": {"electrons_per_atom": 5.5, "centre_eV": -1.23, "lower_mark_eV": -3.1, "upper_mark_eV": -0.3}, "O 2p": {"electrons_per_atom": 5.0, "centre_eV": -2.49, "lower_mark_eV": -6.3, "upper_mark_eV": -0.7}}, "shares_within_0.3_eV_of_the_valence_band_top_percent": {"O 2p": 61, "Cl 3p": 21, "Bi 6s": 12, "Bi 6p": 2, "I 5p": 1, "the rest": 3}, "shares_within_0.3_eV_of_the_conduction_band_bottom_percent": {"O 2p": 30, "Bi 6p": 27, "Te 5s": 19, "I 5p": 8, "Cl 3p": 1, "Te 5p": 1, "the rest": 14}, "shares_of_the_highest_filled_state_percent": {"O 2p": 74, "Bi 6s": 14, "Cl 3p": 8, "Bi 6p": 1, "the rest": 2}, "shares_of_the_lowest_empty_state_percent": {"Bi 6p": 28, "O 2p": 26, "Te 5s": 14, "I 5p": 14, "Cl 3p": 2, "Te 5p": 1, "the rest": 15}}, "structure": {"cell": {"a": 22.035, "b": 5.305, "c": 15.172, "beta": 103.98}, "sites": [["Bi", "4a", 0, 0.1277, 0], ["Bi", "4a", 0.0346, 0.2074, 0.2636], ["Bi", "4a", 0.3006, 0.1917, 0.6569], ["Bi", "4a", 0.3333, 0.1286, 0.9155], ["Te", "4a", 0.3979, 0.3202, 0.2925], ["Te", "4a", 0.4391, 0.1817, 0.1188], ["I", "4a", 0.143, 0.2498, 0.7208], ["I", "4a", 0.1737, 0.2962, 0.0236], ["Cl", "4a", 0.0603, 0.3851, 0.448], ["Cl", "4a", 0.2772, 0.4282, 0.4584], ["O", "4a", 0.0105, 0.097, 0.6474], ["O", "4a", 0.114, 0.071, 0.8077], ["O", "4a", 0.1157, 0.1385, 0.0711], ["O", "4a", 0.1334, 0.4438, 0.2664], ["O", "4a", 0.1995, 0.4727, 0.6125], ["O", "4a", 0.2256, 0.1821, 0.7636], ["O", "4a", 0.236, 0.0643, 0.055], ["O", "4a", 0.3252, 0.118, 0.2578], ["O", "4a", 0.3532, 0.3847, 0.8071], ["O", "4a", 0.364, -0.0018, 0.0749], ["O", "4a", 0.3922, 0.4467, 0.1687], ["O", "4a", 0.412, 0.168, 0.4099], ["O", "4a", 0.4215, 0.3251, 0.9994], ["O", "4a", 0.4463, 0.056, 0.2427], ["O", "4a", 0.4768, 0.4816, 0.3381], ["O", "4a", 0.4917, 0.0908, 0.6068]], "relaxed_in": "r²SCAN", "starting_structure": "a measured one from the Crystallography Open Database"}, "ground_state": {"method": "r²SCAN", "program": "our DFT code", "energy_above_hull_meV_per_atom": 0, "magnetic_order": "none"}, "notes_on_the_results": {"notes": ["The remaining notes are on the crystal's structure and ground state.", "The ground state's band edges weren't searched for again with spin–orbit coupling, so its gap with that may be too wide.", "Without spin–orbit coupling, a wide gap in r²SCAN of an oxide of Bi is typically within about 10% of the measured edge of absorption."]}, "run_times": {"this_property": ["Our DFT code, r²SCAN single point with density of states (52 atoms, 75 k-points, 484-point k-mesh for the density of states): 20 min on 16 vCPUs (AMD EPYC)."]}}